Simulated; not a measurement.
{"material": "Pt₃In", "family": "compounds of solder joints and wire bonds", "design": {"compound": "Pt3In", "pad": "Pt", "solder": "In"}, "formula": "Pt3In", "started_from": "a measured structure of the plain compound (Acta Geologica Sinica 71, 332, 1997; Crystallography Open Database 9009698)", "space_group_of_that_start": "Pm-3m", "method": "r²SCAN, at 0 K, with the cell and atoms relaxed and without spin–orbit coupling", "check_against_measurements": {"summary": "For plain compounds the change of volume passed its check against diffraction, where differences between two missed by 1.6 percentage points (root mean square, 106 crystals), or 2.1 for those of Fe and Co (19). Differences in the heat missed calorimetry's by 11 kJ for each mole of atoms on 44 crystals, and by 9 on 8 of Fe and Co. Young's modulus was compared with measurements on 15, one of them calculated in another structure, while Fe₃Al, tried later, gave no value. The energy above rivals is unchecked.", "properties": {"change of volume": {"bar": "met", "least_change_taken_as_resolved": "2.2 percentage points"}, "heat of reaction": {"bar": "missed, with an error in a change of 11 kJ for each mole of atoms, against a bar of 8 and 27 for predicting no change", "least_change_taken_as_resolved": "11.1 kJ/mol of atoms"}, "Young's modulus": {"bar": "missed, with an error in a ratio of a factor of 1.33, against a bar of 1.22 and 1.58 for predicting no change", "least_change_taken_as_resolved": "34%"}}}, "warnings": "The compound is in the lowest of the ordered structures that were tried, which isn't always the one that is known, and it may form only when hot or under pressure. Most measured compounds of Cu, Ni, Fe and Co give out more heat than is calculated, so a positive heat needn't mean that one doesn't form. The rivals are the elements and a list of binary compounds, calculated in the same way, with no solid solutions or ternary compounds. Phonons aren't tested.", "volume_change_on_forming_from_the_solid_elements_percent": -10.33, "heat_of_formation_kJ_per_mole_of_atoms": -41.86, "energy_above_its_rivals_kJ_per_mole_of_atoms": -6.73, "rivals_lowest_mixture_by_shares_of_the_atoms": {"Pt": 0.375, "Pt3In2": 0.625}, "largest_move_of_an_atom_on_relaxing_angstrom": 0.0, "largest_strain_of_the_cells_shape_percent": 0.0, "passes_the_test_of_stability": true, "test_of_stability": "On relaxing, no atom moves by over 0.6 Å and the cell's shape strains by at most 12%. The crystal also lies at most 5 kJ for each mole of atoms above its rivals, or, if the compound without additives already lies above its own rivals, at most 5 kJ more than that.", "volume_cubic_angstrom_per_atom": 16.173, "density_g_per_cm3": 17.969, "structure_before_relaxing": {"cell_angstrom": [[3.988, 0.0, 0.0], [0.0, 3.988, 0.0], [0.0, 0.0, 3.988]], "symbols": ["Pt", "Pt", "Pt", "In"], "fractional_positions": [[0.0, 0.5, 0.5], [0.5, 0.0, 0.5], [0.5, 0.5, 0.0], [0.0, 0.0, 0.0]]}, "structure_after_relaxing": {"cell_angstrom": [[4.0144, 0.0, 0.0], [0.0, 4.0144, 0.0], [0.0, 0.0, 4.0144]], "symbols": ["Pt", "Pt", "Pt", "In"], "fractional_positions": [[0.0, 0.5, 0.5], [0.5, 0.0, 0.5], [0.5, 0.5, 0.0], [0.0, 0.0, 0.0]]}, "hill_moduli_GPa": {"young": 189.0, "bulk": 219.2, "shear": 69.7}, "elastic_constants_in_the_relaxed_structures_axes_GPa": [[286.7, 185.5, 185.5, 0.0, 0.0, 0.0], [185.5, 286.7, 185.5, 0.0, 0.0, 0.0], [185.5, 185.5, 286.7, 0.0, 0.0, 0.0], [0.0, 0.0, 0.0, 86.3, 0.0, 0.0], [0.0, 0.0, 0.0, 0.0, 86.3, 0.0], [0.0, 0.0, 0.0, 0.0, 0.0, 86.3]], "elasticity": "Voigt order xx, yy, zz, yz, xz, xy, with engineering shears, from stresses under strains of about 1% with the atoms relaxed. The moduli are Hill's means for random grains.", "run_times": ["r²SCAN relaxation of the cell, 2 runs (4 atoms): 17 to 18 s each on 4 vCPUs (Intel Xeon).", "r²SCAN relaxation in a strained cell, 3 runs (4 atoms): 53 to 94 s each on 4 vCPUs (Intel Xeon).", "r²SCAN bands in the DFT code (4 atoms): 7 s on 16 vCPUs (AMD EPYC)."]}